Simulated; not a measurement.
{"material": "amorphous SiO₂/largely crystalline HfO₂ with an oxide layer of 75% Pb and 25% Sr", "family": "dipole layers between amorphous silica and largely crystalline hafnia", "design": {"dopant": "Pb", "codopant": "Sr", "share": 25}, "added_cations_1e14_per_cm2": {"Pb": 5.44, "Sr": 1.81}, "method": "Learned potentials made this structure. NEP89 quenched the two films, and PET-MAD relaxed them, and then, with every mass set to 25 u, melted the middle of the stack at 5000 K, held it at 3200 K for 4.5 ps, cooled it to 1400 K in 9 ps and then to 100 K, and relaxed it. r²SCAN at 500 eV (PAW, Γ point, dipole correction) then relaxed it for up to 12 steps, towards 0.12 eV/Å. Atoms tagged 0 stayed where the potentials put them, and those tagged 2 moved as one body. The undoped stacks' and crystalline oxides' values were calculated beforehand in the DFT code, with the same PAW files. A threshold shift is the vacuum step of a blank, which is the same stack with a layer of HfO₂, less this stack's.", "check_against_measurements": "This method missed its check: for six elements, differences between mean shifts were 0.32 V off, where 0.25 was allowed and predicting no change gives 0.44. That supports a large change's direction, and not its size. The other quantities are unchecked. No measured shift was compared for Pb. Measured with Sr alone, in other stacks: the most negative of five caps of unknown dose (Kirsch et al., Applied Physics Letters, 2008), whose shifts were 0.25 to 0.6 V in size (Sivasubramani et al., VLSI Symposium 2007).", "limits": "There is no silicon channel, gate metal or fixed charge, and the layer was put at the interface by hand. The potentials have no explicit long-range electrostatics. PET-MAD's energies favour large dipoles more than r²SCAN's do, so it probably exaggerates differences between layers. The slab's free faces can set its gap. The melt's height is fixed by an assumed volume for each oxide, which the added thickness mostly repeats.", "note": "This is one small glass. Its step scatters from glass to glass by 0.6 to 1.2 V, depending on the layer, so only the mean of many is a prediction. A state's shares are as the DFT code divides it among the atoms, and another division would give other shares.", "zero_of_the_shifts": "The blank only adds HfO₂ to HfO₂, which should shift nothing, yet its vacuum step lies 0.26 ± 0.05 V from that of the stack with no layer, for an unknown cause. So the zero of these shifts is unsure by about that much, and those from the blank were mostly more negative than the measured ones.", "threshold_shift_of_all_cells_V": {"mean": -1.01, "standard_error": 0.082, "cells": 128, "mean_from_the_stack_with_no_layer": -0.745}, "r2SCAN": {"vacuum_step_hafnia_less_silica_eV": 0.103, "slab_gap_eV": 3.476, "highest_filled_state_shares": {"O": 0.82, "Si": 0.01, "Hf": 0.02, "Pb": 0.14, "Sr": 0.0}, "lowest_empty_state_shares": {"O": 0.41, "Si": 0.01, "Hf": 0.04, "Pb": 0.53, "Sr": 0.01}, "threshold_shift_V": -1.925, "largest_force_left_eV_per_angstrom": 0.171, "dopants": {"Pb": {"effective_coordination_number": 3.52, "oxygen_bond_angstrom": 2.339, "share_of_its_oxygens_on_Si": 0.42, "share_of_its_oxygens_on_Hf": 0.63}, "Sr": {"effective_coordination_number": 5.92, "oxygen_bond_angstrom": 2.587, "share_of_its_oxygens_on_Si": 0.08, "share_of_its_oxygens_on_Hf": 0.92}}, "Si_O_Si_bridges": 43, "oxygens_on_one_Si": 10, "O_O_bonds": 0}, "structure_from_the_learned_potentials": {"cell_angstrom": [10.5, 10.5, 29.0], "elements": "O O Si O O O O O O Si Si Si Si O O Si O Si O O O Si Si O O Si O O Si O O O O Si O Si Si O O Si O O O O O O O O Si O O O Si O O O O Si Si Si Si O Si Si O O O O O Si O O Hf O O Hf O Hf Hf O O O Hf Hf O O Hf O Hf O Hf O O O Hf O Hf O O O O O Hf O O O O O O O O O O O O O O O O Hf O O Hf Hf O O O Hf O O Hf Hf O O O Hf O O Hf Hf O Hf Hf Hf Pb O Pb O Pb O Sr O O Pb O Pb Sr Pb O O", "tags": "1100100101001000111011101110101010011110011010010110010101100001001110102121212121212111222222121111122122221112111121111112112222112222122121221111111111111111", "positions_angstrom": [[9.832, 2.929, 12.907], [4.405, 8.705, 9.723], [0.344, 5.976, 6.06], [9.718, 9.804, 5.249], [3.397, 2.322, 12.105], [4.152, 6.838, 7.747], [7.251, 0.693, 5.133], [9.842, 2.485, 10.02], [0.529, 8.757, 7.367], [6.827, 1.168, 10.788], [0.458, 9.596, 8.74], [3.5, 6.407, 6.32], [6.157, 4.972, 12.944], [6.832, 5.11, 6.61], [0.654, 3.058, 7.792], [5.507, 4.121, 6.479], [6.977, 0.042, 9.607], [9.558, 8.219, 11.125], [7.788, 5.594, 8.976], [6.113, 8.684, 7.753], [1.788, 2.121, 10.119], [4.986, 3.034, 9.461], [7.849, 5.702, 10.588], [4.323, 5.068, 5.863], [2.128, 4.729, 12.03], [8.856, 9.538, 13.917], [7.154, 3.866, 13.469], [5.189, 3.599, 7.987], [0.574, 2.095, 9.087], [5.562, 2.706, 5.607], [6.443, 5.459, 11.37], [8.28, 10.356, 7.336], [6.484, 1.505, 14.448], [6.818, 10.139, 8.02], [4.544, 0.043, 5.217], [3.104, 1.468, 10.763], [3.518, 3.952, 11.911], [5.907, 0.517, 11.962], [9.763, 9.131, 9.751], [5.759, 1.071, 5.77], [3.595, 9.379, 7.367], [2.967, 7.79, 11.601], [6.39, 2.614, 10.144], [9.48, 6.137, 6.99], [3.011, 10.437, 11.25], [8.721, 3.647, 7.34], [3.735, 7.748, 5.358], [7.194, 9.522, 13.748], [0.486, 8.895, 5.733], [8.124, 1.679, 11.618], [8.205, 7.262, 10.957], [1.92, 6.02, 6.538], [4.563, 8.34, 8.171], [8.829, 4.519, 11.132], [1.916, 9.595, 5.288], [4.136, 4.098, 10.367], [0.292, 7.362, 5.164], [3.011, 8.974, 10.546], [6.034, 0.229, 13.614], [8.717, 0.44, 5.865], [3.476, 9.358, 5.739], [0.119, 4.393, 5.581], [10.071, 3.192, 6.576], [9.172, 2.925, 11.434], [9.642, 1.796, 5.863], [0.574, 0.648, 8.363], [1.791, 9.039, 9.506], [0.48, 5.888, 15.72], [4.691, 9.905, 13.99], [8.234, 5.179, 7.477], [8.996, 4.281, 15.239], [5.866, 0.78, 7.366], [6.726, 5.915, 22.34], [6.657, 5.871, 20.224], [4.977, 7.028, 22.049], [8.811, 9.462, 19.777], [6.724, 4.542, 23.812], [5.095, 8.252, 19.946], [1.478, 3.251, 23.44], [4.058, 3.026, 19.025], [3.228, 4.542, 23.811], [0.87, 9.975, 15.854], [8.477, 8.501, 23.436], [10.396, 0.897, 16.8], [1.48, 9.756, 21.854], [2.221, 8.033, 14.614], [8.46, 4.883, 19.642], [9.437, 3.207, 18.849], [3.226, 5.915, 22.338], [3.226, 9.792, 23.812], [10.227, 0.668, 22.336], [10.227, 4.544, 23.813], [3.227, 2.101, 23.867], [6.727, 7.351, 23.865], [1.528, 9.874, 19.726], [1.478, 4.506, 21.856], [0.731, 7.899, 15.81], [10.236, 5.821, 20.261], [8.764, 5.6, 17.814], [3.087, 0.736, 20.281], [8.847, 0.126, 18.123], [8.475, 4.506, 21.857], [8.477, 3.251, 23.44], [9.369, 8.312, 14.853], [10.227, 2.103, 23.864], [3.226, 7.35, 23.863], [4.977, 1.78, 22.05], [10.227, 7.354, 23.864], [0.648, 2.673, 16.4], [5.382, 4.705, 17.211], [2.843, 8.298, 19.925], [8.475, 9.756, 21.852], [6.832, 0.881, 20.123], [10.255, 0.404, 20.342], [8.47, 2.105, 16.504], [7.039, 8.571, 19.812], [8.476, 7.03, 22.049], [3.229, 5.667, 20.153], [6.852, 3.58, 19.267], [8.33, 2.469, 14.481], [1.272, 0.673, 18.231], [0.022, 8.405, 19.531], [10.284, 4.413, 16.957], [6.726, 0.665, 22.34], [1.26, 5.002, 18.229], [5.881, 1.572, 17.678], [10.226, 9.794, 23.806], [1.478, 8.501, 23.436], [4.976, 9.753, 21.855], [1.478, 1.782, 22.049], [7.768, 1.944, 18.403], [1.504, 6.632, 19.394], [4.978, 4.504, 21.854], [6.728, 2.101, 23.866], [6.727, 9.792, 23.811], [4.977, 8.499, 23.439], [1.764, 7.708, 17.572], [8.476, 1.782, 22.049], [3.226, 0.665, 22.34], [5.082, 4.885, 19.228], [1.476, 7.031, 22.048], [4.939, 1.174, 19.445], [10.226, 5.916, 22.34], [4.978, 3.25, 23.438], [2.322, 10.116, 13.924], [6.202, 6.331, 13.842], [4.434, 2.88, 16.564], [4.931, 6.945, 18.468], [1.807, 6.158, 10.347], [4.186, 1.609, 9.568], [1.581, 2.973, 19.666], [0.21, 7.166, 11.427], [4.714, 9.786, 18.718], [5.497, 8.001, 12.483], [9.362, 9.263, 12.36], [10.4, 5.244, 13.56], [7.191, 5.854, 16.049], [3.892, 8.298, 16.962], [9.237, 0.526, 14.471], [4.611, 4.464, 12.968]]}, "structure_after_r2SCAN": {"cell_angstrom": [10.5, 10.5, 29.0], "elements": "O O Si O O O O O O Si Si Si Si O O Si O Si O O O Si Si O O Si O O Si O O O O Si O Si Si O O Si O O O O O O O O Si O O O Si O O O O Si Si Si Si O Si Si O O O O O Si O O Hf O O Hf O Hf Hf O O O Hf Hf O O Hf O Hf O Hf O O O Hf O Hf O O O O O Hf O O O O O O O O O O O O O O O O Hf O O Hf Hf O O O Hf O O Hf Hf O O O Hf O O Hf Hf O Hf Hf Hf Pb O Pb O Pb O Sr O O Pb O Pb Sr Pb O O", "tags": "1100100101001000111011101110101010011110011010010110010101100001001110102121212121212111222222121111122122221112111121111112112222112222122121221111111111111111", "positions_angstrom": [[10.041, 2.948, 12.696], [4.408, 8.712, 9.716], [0.344, 5.976, 6.06], [9.718, 9.804, 5.249], [3.45, 2.304, 12.068], [4.152, 6.838, 7.747], [7.251, 0.693, 5.133], [9.772, 2.488, 9.877], [0.529, 8.757, 7.367], [6.888, 1.099, 10.819], [0.458, 9.596, 8.74], [3.5, 6.407, 6.32], [6.3, 4.936, 12.993], [6.832, 5.11, 6.61], [0.654, 3.058, 7.792], [5.507, 4.121, 6.479], [6.994, 0.013, 9.602], [9.627, 8.163, 10.998], [7.762, 5.623, 8.957], [6.113, 8.684, 7.753], [1.717, 2.078, 10.19], [4.994, 2.986, 9.448], [7.85, 5.733, 10.579], [4.323, 5.068, 5.863], [2.294, 4.775, 12.019], [9.273, 9.506, 13.819], [7.385, 3.861, 13.428], [5.189, 3.599, 7.987], [0.572, 2.082, 9.072], [5.562, 2.706, 5.607], [6.496, 5.459, 11.421], [8.28, 10.356, 7.336], [6.921, 1.491, 14.425], [6.818, 10.139, 8.02], [4.544, 0.043, 5.217], [3.081, 1.44, 10.752], [3.646, 3.934, 11.92], [6.098, 0.401, 12.056], [9.723, 9.132, 9.663], [5.759, 1.071, 5.77], [3.595, 9.379, 7.367], [2.887, 7.685, 11.455], [6.358, 2.506, 10.16], [9.48, 6.137, 6.99], [3.048, 10.404, 11.282], [8.721, 3.647, 7.34], [3.735, 7.748, 5.358], [7.62, 9.489, 13.801], [0.486, 8.895, 5.733], [8.197, 1.683, 11.588], [8.241, 7.271, 10.947], [1.92, 6.02, 6.538], [4.563, 8.34, 8.171], [8.849, 4.521, 11.025], [1.916, 9.595, 5.288], [4.218, 4.087, 10.367], [0.292, 7.362, 5.164], [3.007, 8.954, 10.521], [6.464, 0.153, 13.681], [8.717, 0.44, 5.865], [3.476, 9.358, 5.739], [0.119, 4.393, 5.581], [10.071, 3.192, 6.576], [9.204, 2.945, 11.318], [9.642, 1.796, 5.863], [0.574, 0.648, 8.363], [1.8, 9.1, 9.488], [1.106, 5.808, 15.245], [5.125, 9.973, 14.286], [8.234, 5.179, 7.477], [9.386, 4.34, 15.056], [5.866, 0.78, 7.366], [7.486, 5.922, 22.042], [7.322, 5.958, 19.922], [5.737, 7.035, 21.751], [9.596, 9.508, 19.496], [7.484, 4.549, 23.514], [6.068, 8.059, 19.63], [2.238, 3.258, 23.142], [4.749, 2.989, 18.866], [3.988, 4.549, 23.513], [1.374, 9.88, 15.6], [9.237, 8.508, 23.138], [10.946, 0.886, 16.48], [2.24, 9.764, 21.555], [2.91, 8.213, 14.212], [9.178, 4.925, 19.35], [10.12, 3.258, 18.554], [3.986, 5.922, 22.039], [3.986, 9.799, 23.514], [10.987, 0.675, 22.038], [10.987, 4.552, 23.515], [3.987, 2.108, 23.569], [7.487, 7.358, 23.567], [2.244, 9.937, 19.401], [2.238, 4.513, 21.558], [1.366, 7.824, 15.367], [10.966, 5.816, 19.958], [9.451, 5.658, 17.541], [3.797, 0.704, 19.973], [9.542, 0.165, 17.855], [9.235, 4.513, 21.559], [9.237, 3.258, 23.142], [9.884, 8.252, 14.679], [10.987, 2.11, 23.566], [3.986, 7.358, 23.564], [5.737, 1.787, 21.751], [10.987, 7.361, 23.566], [1.159, 2.657, 15.993], [6.028, 4.587, 16.996], [3.502, 8.332, 19.216], [9.235, 9.763, 21.554], [7.614, 0.848, 19.872], [11.011, 0.494, 20.027], [9.047, 2.128, 16.301], [7.928, 8.483, 19.431], [9.236, 7.038, 21.75], [3.988, 5.768, 19.814], [7.554, 3.597, 19.1], [8.715, 2.511, 14.343], [1.953, 0.658, 17.847], [0.757, 8.433, 19.268], [10.9, 4.43, 16.602], [7.486, 0.672, 22.041], [1.918, 4.943, 17.878], [6.565, 1.564, 17.494], [10.986, 9.801, 23.508], [2.238, 8.508, 23.138], [5.736, 9.76, 21.557], [2.238, 1.79, 21.751], [8.449, 1.975, 18.207], [2.148, 6.616, 18.992], [5.738, 4.511, 21.556], [7.488, 2.108, 23.567], [7.487, 9.799, 23.513], [5.737, 8.506, 23.14], [2.178, 7.525, 17.131], [9.236, 1.789, 21.75], [3.986, 0.672, 22.042], [5.748, 4.796, 18.978], [2.236, 7.038, 21.749], [5.686, 1.122, 19.255], [10.986, 5.924, 22.042], [5.738, 3.257, 23.14], [2.883, 10.542, 14.028], [6.276, 6.217, 13.98], [5.116, 2.778, 16.29], [5.783, 6.962, 18.025], [1.954, 6.035, 10.172], [4.105, 1.608, 9.511], [2.224, 2.949, 19.365], [0.252, 7.041, 11.051], [5.62, 9.729, 18.599], [4.895, 7.861, 13.02], [9.669, 9.206, 12.245], [10.52, 5.325, 13.272], [7.626, 6.116, 16.02], [4.412, 8.487, 16.985], [9.716, 0.502, 14.33], [4.769, 4.34, 12.993]]}, "run_times": ["melt and quench of 2 cells with the learned potential PET-MAD, 64 runs (160 atoms): 2,044 to 4,398 s each on 4 vCPUs (AMD EPYC, Intel Xeon).", "r²SCAN relaxation, 128 runs (160 atoms): 132 to 1,260 s each on 16 vCPUs (AMD EPYC, Intel Xeon).", "HSE06 single point, 4 runs (160 atoms): 402 to 963 s each on 16 vCPUs (AMD EPYC, Intel Xeon)."]}